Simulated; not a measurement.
{"material": "R-3m HgIn(01-12) on P6₃/mmc Be(0001)", "family": "joints between two conductors", "design": {"substrate": "Be", "film": "HgIn", "fit": 1}, "method": "One abrupt interface between two stoichiometric slabs in vacuum, at 0 K, with the film strained to the substrate. Indices are on the axes of each space group's standard setting. Each crystal was relaxed beforehand in r²SCAN+rVV10 in VASP. The learned potential PET-MAD ranked its faces and endings, and with D3 chose the arrangement, and but for magnetic metals and some other magnets set the film's thinning and inner displacements and each slab's far face, which DFT holds as they are. r²SCAN+rVV10 in our DFT code (PAW, 480 eV, dipole correction) relaxed up to 6 Å on each side of the interface, and the same atoms of each slab alone, for up to three pairs of endings. The values are those of the pair with the highest work of separation less the cost of its two cuts, which is the potential's less what the bare slabs gain in DFT.", "check_against_measurements": {"summary": "The works were compared with published values for 30 pairs. The 6 pairs of solid elements, whose values rest on estimated surface energies, were 0.27 J/m² off (root mean square), but the 24 of a metal on a carbide, nitride or boride, mostly measured as liquid drops and then raised by 28% (the median by which the solid metals' calculated surface energies exceed their liquids' measured surface tensions), were 1.3 J/m² too high on average, and their differences hardly beat predicting none (1.15 against 1.26 J/m²). The work functions of 41 faces, nearly all of elements, were 0.31 eV off, and 0.11 eV too low on average. Works between other compounds, and the distance, are unchecked. About a fifth of the library was added after this comparison: most of its magnets, ordered alloys and semimetals, every crystal of over 24 atoms, and those with Pr, Nd or a noble gas.", "properties": {"work of separation": {"bar": "missed, with an error in a change of 1.18 J/m², against a bar of 0.45 and 1.44 for predicting no change", "least_change_taken_as_resolved": "1.45 J/m²"}, "contact potential": {"bar": "missed, with an error in a change of 0.41 eV, against a bar of 0.30 and 0.82 for predicting no change", "least_change_taken_as_resolved": "0.45 eV"}}}, "warnings": ["Nothing tests how far the two crystals would react in time, or whether this interface could be grown. Other faces, endings or oxygen contents can give very different values."], "caution": "Some of these results are doubtful; see the notes after them.", "substrate": {"formula": "Be", "space_group": "P6_3/mmc", "lattice_lengths_A": [2.261, 2.261, 3.574], "face": "(0001)", "cells_in_the_ending": 1, "outer_planes_before_relaxing": "Be, Be at 1.8 Å", "bare_work_function_eV": 5.48}, "film": {"formula": "HgIn", "space_group": "R-3m", "lattice_lengths_A": [3.67, 3.67, 12.975], "face": "(01-12)", "cells_in_the_ending": 1, "outer_planes_before_relaxing": "HgIn, HgIn at 2.9 Å", "on_the_relaxed_bare_face": "each element's outermost atom lies at a depth of 0.0 Å for Hg and 0.2 Å for In", "note": "The lattice lengths are the unstrained crystal's, and the bare levels the strained film's.", "bare_work_function_eV": 4.0}, "fit": "5 cells of HgIn(01-12) on 20 of Be(0001), with [2-201] along [5-4-10], in 88.6 Å² and 170 atoms; the film is strained by +1.5% and −1.2% in the plane and +0.1% along its normal", "values": {"work_of_separation_J_per_m2": 1.44, "shortest_distance_across_A": 2.55, "contact_potential_eV": -1.48}, "standard_errors": {}, "definitions": {"work_of_separation_J_per_m2": "The energy to part the interface into two relaxed slabs, with the film still strained.", "shortest_distance_across_A": "The shortest distance between an atom of the substrate and one of the film.", "contact_potential_eV": "The film's work function less the substrate's, on the bare faces that join."}, "search": ["the learned potential PET-MAD, with D3's dispersion, relaxed 32 placings, and has a work of separation of 1.33 J/m² for this one", "Be ends, before relaxing and in one cell of its face, in Be, Be at 1.8 Å", "HgIn ends, before relaxing and in one cell of its face, in HgIn, HgIn at 2.9 Å"], "other_endings": [], "bonding": "shortest distance across 2.55 Å (Hg–Be, the film's atom first); contacts within 1.17 times their covalent radii and 0.7 Å of both atoms' shortest: Hg–Be 6.8 per nm² at 2.55–2.66 Å, In–Be 6.8 per nm² at 2.66–2.77 Å", "structure": {"cell_A": [[-1.131, 5.875, 0.0], [-14.699, -1.958, 0.0], [0.0, 0.0, 36.0]], "symbols": "Be Be Be Be Be Be Be Be Be Be Be Be Be Be Be Be Be Be Be Be Be Be Be Be Be Be Be Be Be Be Be Be Be Be Be Be Be Be Be Be Be Be Be Be Be Be Be Be Be Be Be Be Be Be Be Be Be Be Be Be Be Be Be Be Be Be Be Be Be Be Be Be Be Be Be Be Be Be Be Be Be Be Be Be Be Be Be Be Be Be Be Be Be Be Be Be Be Be Be Be Be Be Be Be Be Be Be Be Be Be Be Be Be Be Be Be Be Be Be Be Hg In Hg In Hg In Hg In Hg In Hg In Hg In Hg In Hg In Hg In Hg In Hg In Hg In Hg In Hg In Hg In Hg In Hg In Hg In Hg In Hg In Hg In Hg In Hg In Hg In", "substrate_atoms": 120, "positions_from_the_learned_potential_A": [[-13.57, 1.31, 6.56], [-12.44, 0.66, 8.39], [-13.57, 1.31, 10.17], [-12.44, 0.65, 11.95], [-13.56, 1.31, 13.73], [-12.43, 0.66, 15.55], [-14.7, 3.26, 6.56], [-13.57, 2.61, 8.39], [-14.7, 3.27, 10.17], [-13.56, 2.61, 11.95], [-14.69, 3.26, 13.71], [-13.57, 2.62, 15.52], [-11.31, 1.31, 6.56], [-10.18, 0.66, 8.39], [-11.3, 1.31, 10.17], [-10.18, 0.65, 11.94], [-11.31, 1.31, 13.72], [-10.17, 0.66, 15.46], [-12.44, 3.26, 6.56], [-11.31, 2.61, 8.39], [-12.43, 3.27, 10.17], [-11.3, 2.61, 11.95], [-12.44, 3.27, 13.73], [-11.3, 2.61, 15.54], [-12.44, -0.65, 6.56], [-11.31, -1.3, 8.39], [-12.43, -0.65, 10.17], [-11.31, -1.3, 11.95], [-12.43, -0.65, 13.75], [-11.3, -1.29, 15.55], [-9.05, 1.31, 6.56], [-7.91, 0.66, 8.39], [-9.04, 1.31, 10.17], [-7.91, 0.66, 11.95], [-9.04, 1.3, 13.72], [-7.92, 0.67, 15.53], [-10.18, 3.26, 6.56], [-9.05, 2.61, 8.39], [-10.17, 3.27, 10.17], [-9.05, 2.61, 11.94], [-10.18, 3.26, 13.74], [-9.05, 2.6, 15.47], [-10.18, -0.65, 6.56], [-10.18, 4.57, 8.39], [-10.17, -0.65, 10.17], [-10.17, 4.57, 11.95], [-10.18, -0.66, 13.73], [-10.18, 4.57, 15.54], [-6.79, 1.31, 6.56], [-5.65, 0.66, 8.39], [-6.78, 1.31, 10.17], [-5.65, 0.65, 11.95], [-6.78, 1.31, 13.74], [-5.65, 0.66, 15.49], [-7.92, 3.26, 6.56], [-6.78, 2.61, 8.39], [-7.91, 3.27, 10.17], [-6.78, 2.61, 11.95], [-7.91, 3.27, 13.73], [-6.8, 2.61, 15.56], [-7.92, -0.65, 6.56], [-7.91, 4.57, 8.39], [-7.91, -0.65, 10.17], [-7.91, 4.57, 11.95], [-7.91, -0.65, 13.73], [-7.92, 4.58, 15.54], [-4.52, 1.31, 6.56], [-3.39, 0.66, 8.39], [-4.52, 1.31, 10.17], [-3.39, 0.65, 11.95], [-4.52, 1.3, 13.73], [-3.39, 0.64, 15.55], [-5.65, 3.26, 6.56], [-4.52, 2.61, 8.39], [-5.65, 3.27, 10.17], [-4.52, 2.61, 11.95], [-5.65, 3.26, 13.74], [-4.5, 2.61, 15.52], [-5.65, -0.65, 6.56], [-5.65, 4.57, 8.39], [-5.65, -0.65, 10.17], [-5.65, 4.57, 11.95], [-5.65, -0.66, 13.73], [-5.66, 4.58, 15.56], [-2.26, 1.31, 6.56], [-1.13, 0.66, 8.39], [-2.26, 1.31, 10.17], [-1.13, 0.65, 11.95], [-2.26, 1.3, 13.73], [-1.12, 0.64, 15.49], [-3.39, 3.26, 6.56], [-2.26, 2.61, 8.39], [-3.39, 3.27, 10.17], [-2.26, 2.61, 11.95], [-3.39, 3.26, 13.72], [-2.25, 2.6, 15.51], [-4.52, 5.22, 6.56], [-3.39, 4.57, 8.39], [-4.52, 5.22, 10.17], [-3.39, 4.57, 11.95], [-4.53, 5.22, 13.75], [-3.38, 4.57, 15.51], [-14.7, -0.65, 6.56], [-13.57, -1.3, 8.39], [-14.7, -0.65, 10.17], [-13.56, -1.3, 11.95], [-14.69, -0.66, 13.73], [-13.57, -1.3, 15.53], [-1.13, 3.26, 6.56], [-14.7, 0.66, 8.39], [-1.13, 3.27, 10.17], [-14.7, 0.65, 11.95], [-1.13, 3.26, 13.73], [-14.69, 0.65, 15.49], [-2.26, 5.22, 6.56], [-1.13, 4.57, 8.39], [-2.26, 5.22, 10.17], [-1.13, 4.57, 11.95], [-2.26, 5.21, 13.73], [-1.13, 4.56, 15.52], [-4.87, 2.28, 29.44], [-5.43, 5.23, 29.1], [-4.19, 4.3, 26.48], [-3.65, 1.38, 26.39], [-2.8, 0.63, 23.64], [-5.85, 0.83, 23.64], [-5.1, 0.18, 20.85], [-2.07, 0.28, 20.72], [-2.01, 0.72, 17.84], [-4.94, 0.17, 17.93], [-7.36, -0.46, 29.44], [-7.92, 2.48, 29.1], [-6.68, 1.55, 26.48], [-7.26, 4.51, 26.39], [-6.42, 3.77, 23.64], [-9.47, 3.96, 23.64], [-8.79, 2.94, 20.87], [-5.71, 3.11, 20.75], [-5.51, 3.13, 17.85], [-8.35, 2.5, 17.97], [-10.98, 2.68, 29.44], [-10.41, -0.26, 29.1], [-9.16, -1.19, 26.48], [-9.75, 1.77, 26.39], [-8.91, 1.02, 23.64], [-11.96, 1.22, 23.64], [-11.2, 0.65, 20.82], [-8.13, 0.01, 20.73], [-7.94, -0.47, 17.85], [-10.98, 0.79, 17.9], [-13.47, -0.07, 29.44], [-14.03, 2.88, 29.1], [-12.78, 1.94, 26.48], [-12.24, -0.97, 26.39], [-12.53, 4.16, 23.64], [-14.45, -1.52, 23.64], [-14.87, 3.55, 20.82], [-11.83, 3.58, 20.76], [-11.76, 3.67, 17.88], [-14.76, 3.36, 17.91], [-2.38, 5.03, 29.44], [-1.82, 2.09, 29.1], [-0.57, 1.16, 26.48], [-1.16, 4.12, 26.39], [-15.01, 1.42, 23.64], [-3.37, 3.57, 23.64], [-2.65, 3.21, 20.81], [-14.26, 0.62, 20.78], [-13.96, 0.46, 17.9], [-2.59, 3.63, 17.92]], "relaxed_positions_A": [[-13.57, 1.31, 6.56], [-12.44, 0.66, 8.39], [-13.57, 1.31, 10.17], [-12.44, 0.65, 11.97], [-13.56, 1.31, 13.76], [-12.44, 0.66, 15.59], [-14.7, 3.26, 6.56], [-13.57, 2.61, 8.39], [-14.7, 3.27, 10.17], [-13.57, 2.61, 11.97], [-14.7, 3.27, 13.75], [-13.58, 2.62, 15.56], [-11.31, 1.31, 6.56], [-10.18, 0.66, 8.39], [-11.3, 1.31, 10.17], [-10.18, 0.66, 11.97], [-11.3, 1.31, 13.75], [-10.18, 0.66, 15.52], [-12.44, 3.26, 6.56], [-11.31, 2.61, 8.39], [-12.43, 3.27, 10.17], [-11.31, 2.61, 11.97], [-12.44, 3.27, 13.76], [-11.31, 2.6, 15.59], [-12.44, -0.65, 6.56], [-11.31, -1.3, 8.39], [-12.43, -0.65, 10.17], [-11.31, -1.3, 11.98], [-12.43, -0.65, 13.78], [-11.3, -1.3, 15.59], [-9.05, 1.31, 6.56], [-7.91, 0.66, 8.39], [-9.04, 1.31, 10.17], [-7.91, 0.66, 11.97], [-9.04, 1.31, 13.75], [-7.93, 0.67, 15.59], [-10.18, 3.26, 6.56], [-9.05, 2.61, 8.39], [-10.17, 3.27, 10.17], [-9.05, 2.61, 11.97], [-10.18, 3.27, 13.77], [-9.05, 2.61, 15.52], [-10.18, -0.65, 6.56], [-10.18, 4.57, 8.39], [-10.17, -0.65, 10.17], [-10.18, 4.57, 11.98], [-10.18, -0.66, 13.77], [-10.19, 4.57, 15.61], [-6.79, 1.31, 6.56], [-5.65, 0.66, 8.39], [-6.78, 1.31, 10.17], [-5.66, 0.66, 11.97], [-6.78, 1.31, 13.78], [-5.65, 0.66, 15.55], [-7.92, 3.26, 6.56], [-6.78, 2.61, 8.39], [-7.91, 3.27, 10.17], [-6.79, 2.61, 11.97], [-7.91, 3.27, 13.76], [-6.8, 2.62, 15.61], [-7.92, -0.65, 6.56], [-7.91, 4.57, 8.39], [-7.91, -0.65, 10.17], [-7.92, 4.57, 11.98], [-7.91, -0.65, 13.77], [-7.93, 4.58, 15.6], [-4.52, 1.31, 6.56], [-3.39, 0.66, 8.39], [-4.52, 1.31, 10.17], [-3.4, 0.66, 11.97], [-4.52, 1.31, 13.76], [-3.39, 0.65, 15.59], [-5.65, 3.26, 6.56], [-4.52, 2.61, 8.39], [-5.65, 3.27, 10.17], [-4.53, 2.61, 11.97], [-5.65, 3.27, 13.77], [-4.52, 2.61, 15.57], [-5.65, -0.65, 6.56], [-5.65, 4.57, 8.39], [-5.65, -0.65, 10.17], [-5.66, 4.57, 11.98], [-5.65, -0.65, 13.77], [-5.66, 4.58, 15.6], [-2.26, 1.31, 6.56], [-1.13, 0.66, 8.39], [-2.26, 1.31, 10.17], [-1.13, 0.66, 11.97], [-2.26, 1.3, 13.76], [-1.13, 0.65, 15.54], [-3.39, 3.26, 6.56], [-2.26, 2.61, 8.39], [-3.39, 3.27, 10.17], [-2.26, 2.61, 11.97], [-3.39, 3.27, 13.75], [-2.26, 2.61, 15.56], [-4.52, 5.22, 6.56], [-3.39, 4.57, 8.39], [-4.52, 5.22, 10.17], [-3.4, 4.57, 11.97], [-4.52, 5.22, 13.78], [-3.38, 4.57, 15.56], [-14.7, -0.65, 6.56], [-13.57, -1.3, 8.39], [-14.7, -0.65, 10.17], [-13.57, -1.3, 11.97], [-14.69, -0.65, 13.76], [-13.57, -1.3, 15.6], [-1.13, 3.26, 6.56], [-14.7, 0.66, 8.39], [-1.13, 3.27, 10.17], [-14.7, 0.65, 11.97], [-1.13, 3.27, 13.76], [-14.7, 0.66, 15.54], [-2.26, 5.22, 6.56], [-1.13, 4.57, 8.39], [-2.26, 5.22, 10.17], [-1.13, 4.57, 11.97], [-2.26, 5.22, 13.76], [-1.14, 4.57, 15.59], [-4.95, 2.17, 29.61], [-5.51, 5.11, 29.27], [-4.27, 4.18, 26.64], [-3.72, 1.26, 26.56], [-2.88, 0.52, 23.81], [-5.93, 0.71, 23.81], [-5.14, 0.22, 21.01], [-2.09, 0.27, 20.85], [-2.01, 0.75, 17.96], [-4.93, 0.13, 18.07], [-7.44, -0.57, 29.61], [-8.0, 2.37, 29.27], [-6.75, 1.44, 26.64], [-7.34, 4.39, 26.56], [-6.5, 3.65, 23.81], [-9.55, 3.85, 23.81], [-8.73, 3.04, 21.03], [-5.67, 3.16, 20.85], [-5.49, 3.08, 17.93], [-8.37, 2.49, 18.09], [-11.06, 2.56, 29.61], [-10.49, -0.37, 29.27], [-9.24, -1.3, 26.64], [-9.83, 1.65, 26.56], [-8.99, 0.91, 23.81], [-12.04, 1.1, 23.81], [-11.24, 0.64, 20.99], [-8.18, 0.1, 20.88], [-7.9, -0.46, 17.99], [-11.03, 0.79, 18.04], [-13.54, -0.18, 29.61], [-14.11, 2.76, 29.27], [-12.86, 1.83, 26.64], [-12.32, -1.09, 26.56], [-12.6, 4.04, 23.81], [-14.53, -1.64, 23.81], [-14.86, 3.63, 21.02], [-11.81, 3.58, 20.87], [-11.62, 3.71, 17.97], [-14.57, 3.22, 18.08], [-2.46, 4.91, 29.61], [-1.89, 1.98, 29.27], [-0.65, 1.05, 26.64], [-1.24, 4.0, 26.56], [-15.09, 1.3, 23.81], [-3.44, 3.45, 23.81], [-2.64, 3.2, 20.97], [-14.29, 0.69, 20.85], [-13.98, 0.26, 17.96], [-2.56, 3.67, 18.04]], "largest_force_eV_per_A": 0.028}, "notes_on_the_results": {"warnings": ["The joined cell has rearranged, moving an atom of Hg in HgIn by 1.7 Å, and another search could end elsewhere."]}, "run_times": ["structure search with the learned potential PET-MAD and D3 (170 atoms): 288 s on 16 vCPUs (AMD EPYC).", "r²SCAN+rVV10 relaxation of a slab in our DFT code, 3 runs (50 to 170 atoms): 84 to 501 s each on 16 vCPUs (Intel Xeon).", "r²SCAN+rVV10 single point of a slab in our DFT code, 3 runs (50 to 170 atoms): 38 to 290 s each on 16 vCPUs (Intel Xeon)."]}